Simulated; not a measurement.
{"formula": "Co2MnSn", "space_group": "Fm-3m", "property": "relaxed structure and ground state", "method": {"name": "r²SCAN0", "program": "dft", "in_general": "The crystal is relaxed with density functional theory in a plane-wave PAW code, using r²SCAN0, a hybrid of r²SCAN with a quarter of exact exchange, with spin. DFT starts from a learned potential's guess (PET-MAD or PET-OMat) where that lies near the starting structure, and from the starting structure too where the guess goes far. A few collinear magnetic orders are tried wherever a moment survives, and the relaxation keeps the starting symmetry unless such an order lowers it. All this is at 0 K, for perfectly ordered crystals, without zero-point energy, spin–orbit coupling, a Hubbard U or long-range dispersion forces. Here r²SCAN relaxes each crystal first and searches its magnetic orders. r²SCAN0 then relaxes it again on a coarser k-mesh, and its energy is corrected to the usual mesh by the change that r²SCAN shows between the two. In HSE06, where we tested it, that leaves an error of about 2 meV per atom in an insulator, and up to 20 in a metal. Where both functionals give a crystal no moments and a gap of over 0.15 eV, and r²SCAN shows that the coarser mesh displaces its structure, that is corrected in the same way.", "caveats": ["In a magnetic alloy or element, r²SCAN0 has several states of the d orbitals, and one of lower symmetry may lie below this one. In our tests in HSE06 one did in four of eight such metals, by 0.04 to 0.21 eV per atom. Opposed spins can themselves lower the symmetry and reach such a state, so the difference between the two orders may be off by as much.", "The hcp Co that was compared keeps the crystal's symmetry. In our tests in HSE06, a state of its d orbitals with lower symmetry lay up to 0.11 eV per atom below that, though still above fcc Co."]}, "notes": ["In a magnetic alloy or element, r²SCAN0 has several states of the d orbitals, and one of lower symmetry may lie below this one. In our tests in HSE06 one did in four of eight such metals, by 0.04 to 0.21 eV per atom. Opposed spins can themselves lower the symmetry and reach such a state, so the difference between the two orders may be off by as much.", "r²SCAN0 began from r²SCAN's result, and ran on a coarser k-mesh. Its energy is corrected to the usual mesh by the change that r²SCAN shows between the two, which in a metal leaves it uncertain by 5 to 20 meV per atom.", "The hcp Co that was compared keeps the crystal's symmetry. In our tests in HSE06, a state of its d orbitals with lower symmetry lay up to 0.11 eV per atom below that, though still above fcc Co."], "values": {"volume_Å3_per_atom": 15.11, "density_g_per_cm3": 8.01, "formation_energy_eV_per_atom": -0.186, "band_gap_eV": 0.0, "magnetic_order": "antiferromagnetic", "net_spin_moment_μB_per_formula_unit": 0.0, "largest_atomic_spin_moment_μB": 4.21}, "structure": {"cell": {"a": 6.229}, "sites": [["Co", "8c", 0.25, 0.25, 0.25], ["Mn", "4a", 0, 0, 0], ["Sn", "4b", 0.5, 0.5, 0.5]], "relaxed_in": "r²SCAN0", "starting_structure": "a measured one from the Crystallography Open Database", "before_relaxation": {"space_group": "Fm-3m", "cell": {"a": 6.01}, "sites": [["Co", "8c", 0.25, 0.25, 0.25], ["Mn", "4a", 0, 0, 0], ["Sn", "4b", 0.5, 0.5, 0.5]]}}, "measured": ["Measured at an unlisted temperature: a = 6.010 Å (Monatshefte für Chemie 107, 977, 1976; COD 1525316). The relaxed volume is 11.3% larger."], "notes_on_the_results": {"notes": ["Relaxed Co₂MnSn: space group Fm-3m, 4 atoms in the primitive cell, 15.11 Å³ per atom, 8.01 g/cm³", "Neighbours: Co has 4 Sn at 2.70 Å, 4 Mn at 2.70 Å and 6 Co at 3.11 Å. Mn has 8 Co at 2.70 Å and 6 Sn at 3.11 Å. Sn has 8 Co at 2.70 Å and 6 Mn at 3.11 Å.", "Formation energy: −0.186 eV per atom, from hcp Co (space group P6_3/mmc, antiferromagnetic in the lowest state that our search found in r²SCAN0, unlike the real metal), antiferromagnetic δ-Mn (space group Im-3m, not its usual form) and grey Sn (space group Fd-3m).", "Magnetism: undecided, since r²SCAN0 can't rank its best parallel and opposed orders. The results here are for the one that is antiferromagnetic, with no net moment. Spins are opposed in 1/4 of the Co–Mn pairs at 2.70 Å and in half of the Co–Co pairs at 3.11 Å. The moments within atomic spheres, whose radii are about 0.4 of each atom's shortest bond and so grow with it, are Co 1.90 and −1.87; Mn ±4.21 μB. r²SCAN searched the magnetic orders from eight collinear starts, and its best with opposed spins was then relaxed in r²SCAN0, as were parallel spins. In r²SCAN0 it lies 19.1 meV per Co or Mn atom below them, give or take 27 on these k-meshes, which is too little to rank them. The order that can't be ranked against this one has a net moment. In r²SCAN itself, the best order with opposed spins lies 103 meV per Co or Mn atom above parallel spins.", "This state strains the crystal by up to 0.5%, which is averaged out in the structure above.", "r²SCAN had relaxed the crystal to 13.17 Å³ per atom.", "Band gap (r²SCAN0): none, so it is a metal."]}, "run_times": {"this_calculation": ["r²SCAN single point, 13 runs (spin-polarised): from 7 s (4 atoms, 8×8×8 k-mesh) to 1.8 min (8 atoms, 432 k-points, light settings) on 4 vCPUs, summing to 5.7 min.", "r²SCAN single point, 3 runs (spin-polarised): from 10 s (16 atoms, 216 k-points, light settings) to 21 s (16 atoms, 400 k-points) on 16 vCPUs (AMD EPYC), summing to 48 s.", "r²SCAN relaxation (4 atoms, 9×9×9 k-mesh, spin-polarised, 3 steps): 25 s on 4 vCPUs (Intel Xeon).", "r²SCAN relaxation, 4 runs (spin-polarised): from 15 s (8 atoms, 392 k-points, 5 steps) to 1.9 min (16 atoms, 200 k-points, 8 steps) on 16 vCPUs, summing to 3.9 min.", "r²SCAN0 single point, 6 runs (spin-polarised): from 52 s (4 atoms, 8×8×8 k-mesh) to 6.8 min (8 atoms, 256 k-points) on 16 vCPUs (AMD EPYC), summing to 19 min.", "r²SCAN0 relaxation, 2 runs (spin-polarised, 7 steps): 11 min (4 atoms, 8×8×8 k-mesh) and 18 min (8 atoms, 256 k-points) on 16 vCPUs (AMD EPYC).", "Together these used 14 vCPU-hours."]}}